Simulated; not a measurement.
{"formula": "Hf3Fe5P4", "space_group": "Pm", "property": "electric field gradients and quadrupole couplings", "method": {"name": "r²SCAN", "program": "dft", "known_error": "In our tests on 74 crystals, none a known magnet or with a U, 83 quadrupole couplings lay typically 10% from the measured ones, but small ones can be far off, and in four salts with nearly degenerate d orbitals Fe's Mössbauer splittings were mostly 1.6 to 3 times too large."}, "notes": ["The gradients are for atoms at rest. Vzz is the tensor's principal value of largest size. A coupling is the size of eQVzz/h, for the isotope's tabulated quadrupole moment Q (Stone, IAEA, INDC(NDS)-0833, 2021). A site's number counts its element's sites in the structure's order.", "Spin–orbit coupling is left out, which can move the gradients at and beside Hf. In our tests it moved some heavy elements' by next to nothing, and Bi's in Bi₂Se₃ by over half.", "The gradients are those of the magnetic state, whose order, uneven filling of the orbitals or slight distortion can give a site a gradient or an asymmetry that the structure's symmetry forbids. Where it makes a site's atoms differ, the largest is given. An NQR line leaves out the hyperfine field of that order, which would split it.", "The remaining notes are on the crystal's structure and ground state.", "r²SCAN puts the magnetic metals Cr, Fe and Co too low in energy beside many of their compounds, so one that has been made can seem unstable, most of all where that element is among its competing phases.", "In square sheets of Fe in tetrahedra, r²SCAN gives moments that are too large, and often a gap. Real crystals with such sheets are mostly metals, with smaller moments or, as in FeSe and LiFeAs, no magnetic order.", "r²SCAN can give a metal moments that are too large, or that the real one lacks, and can choose the wrong order."], "caution": "Some of these results are doubtful; see the notes after them.", "structure": {"cell": {"a": 6.18, "b": 3.639, "c": 7.111, "beta": 92.14}, "sites": [["Hf", "1a", 0, 0, 0], ["Hf", "1a", 0.4907, 0, 0.8467], ["Hf", "1b", 0.548, 0.5, 0.4812], ["Fe", "1a", 0.3807, 0, 0.2245], ["Fe", "1a", 0.8869, 0, 0.6022], ["Fe", "1b", 0.0505, 0.5, 0.33], ["Fe", "1b", 0.1589, 0.5, 0.7215], ["Fe", "1b", 0.6712, 0.5, 0.1121], ["P", "1a", 0.2444, 0, 0.5198], ["P", "1a", 0.7509, 0, 0.2873], ["P", "1b", 0.3047, 0.5, 0.0612], ["P", "1b", 0.7892, 0.5, 0.8029]], "relaxed_in": "r²SCAN", "starting_structure": "a guess, made by putting other elements into another crystal's structure, and relaxing or resizing it with learned potentials"}, "values": {"sites": {"Hf1": {"Vzz_1e21_V_per_m2": 5.55, "asymmetry": 0.68, "Vzz_axis": "along b", "isotope": "177Hf", "quadrupole_coupling_size_MHz": 452, "highest_NQR_line_MHz": 92.3}, "Hf2": {"Vzz_1e21_V_per_m2": -7.07, "asymmetry": 0.3, "Vzz_axis": "at 89° to its shortest bond (to P)", "isotope": "177Hf", "quadrupole_coupling_size_MHz": 576, "highest_NQR_line_MHz": 122}, "Hf3": {"Vzz_1e21_V_per_m2": -12.3, "asymmetry": 0.85, "Vzz_axis": "towards a neighbouring Fe", "isotope": "177Hf", "quadrupole_coupling_size_MHz": 1004, "highest_NQR_line_MHz": 199}, "Fe1": {"Vzz_1e21_V_per_m2": 3.72, "asymmetry": 0.22}, "Fe2": {"Vzz_1e21_V_per_m2": -3.41, "asymmetry": 0.49}, "Fe3": {"Vzz_1e21_V_per_m2": -4.19, "asymmetry": 0.23}, "Fe4": {"Vzz_1e21_V_per_m2": -0.83, "asymmetry": 0.13}, "Fe5": {"Vzz_1e21_V_per_m2": 4.99, "asymmetry": 0.23}, "P1": {"Vzz_1e21_V_per_m2": -1.17, "asymmetry": 0.78}, "P2": {"Vzz_1e21_V_per_m2": 2.54, "asymmetry": 0.44}, "P3": {"Vzz_1e21_V_per_m2": -3.12, "asymmetry": 0.98}, "P4": {"Vzz_1e21_V_per_m2": 1.83, "asymmetry": 0.02}}}, "ground_state": {"method": "r²SCAN", "program": "dft", "energy_above_hull_meV_per_atom": 46, "magnetic_order": "antiferromagnetic"}, "notes_on_the_results": {"notes": ["At Fe1, Fe2, Fe3, Fe4, Fe5, P1, P2, P3 and P4, a coarser mesh of k-points may change the gradient by up to a quarter, or by 0.04 × 10²¹ V/m² where it is small.", "Where the asymmetry is near 1, Vzz's sign and axis say little.", "The remaining notes are on the crystal's structure and ground state.", "Against the structure on which the magnetic orders were first compared, the lowest one's relaxation shifts atoms by up to 0.06 Å."]}, "run_times": {"this_property": ["r²SCAN single point with electric field gradients, 2 runs (24 atoms, spin-polarised): 5.4 min (280 k-points) and 24 min (576 k-points) on 16 vCPUs."]}}